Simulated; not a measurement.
{"material": "amorphous Ge₃₈In₁₂Te₅₀", "nominal_atomic_percent": {"Ge": 38.0, "In": 12.0, "Te": 50.0}, "how_its_cells_were_made": "A learned potential (a NEP) cooled 6 melts of about 100 atoms (starting temperature 1200 K) at 0.7 to 2.1 K/ps, under 0.3 GPa, and another, PET-MAD, annealed them. VASP, in r²SCAN+rVV10 without spin, then relaxed each glass's atoms and volume at 0 K. The melts were cooled under a load, which was chosen to bring six trial glasses near their measured densities. So fast a quench leaves more disorder than a real glass has, and the composition may really crystallise or unmix.", "cell": "Number 3 of 6. One cell's values scatter about the glass's.", "atoms_in_the_cell": {"Ge": 38, "In": 12, "Te": 50}, "structure": {"method": "A learned potential's quench, last relaxed in r²SCAN+rVV10 by our DFT code.", "cubic_cell_side_angstrom": 14.505, "positions_angstrom": {"Ge": [[4.97, 14.02, 7.21], [0.41, 3.2, 8.99], [5.66, 4.32, 5.45], [11.03, 2.67, 8.79], [11.04, 7.52, 9.57], [1.05, 13.52, 8.42], [13.92, 12.49, 12.75], [5.31, 5.96, 11.19], [10.46, 10.7, 6.52], [12.47, 2.41, 12.26], [2.68, 2.42, 10.06], [13.55, 10.33, 8.66], [6.98, 9.85, 5.21], [1.4, 2.49, 4.13], [5.84, 3.8, 7.88], [1.64, 5.31, 0.58], [13.6, 3.25, 5.41], [1.86, 10.74, 1.16], [10.09, 1.3, 0.91], [13.19, 6.5, 8.09], [2.93, 9.41, 11.85], [2.41, 13.18, 1.97], [12.7, 4.59, 1.32], [6.99, 0.84, 10.31], [7.28, 7.45, 10.35], [4.0, 4.59, 9.43], [5.93, 13.46, 13.66], [6.5, 7.91, 6.65], [4.78, 2.56, 3.78], [1.49, 10.06, 8.64], [7.21, 4.8, 1.08], [3.1, 6.62, 8.07], [10.64, 11.16, 10.51], [12.31, 6.93, 4.33], [6.53, 1.38, 7.94], [10.15, 11.04, 2.57], [8.74, 6.65, 6.89], [8.7, 2.39, 11.44]], "In": [[9.1, 8.16, 13.54], [0.32, 1.67, 13.34], [7.6, 13.56, 4.04], [5.5, 8.83, 14.24], [12.64, 14.3, 2.85], [12.72, 8.18, 1.01], [0.86, 8.75, 4.44], [5.44, 11.83, 8.77], [9.01, 12.46, 13.17], [5.24, 10.84, 3.45], [4.44, 2.66, 13.83], [9.25, 2.6, 4.95]], "Te": [[11.71, 5.04, 6.27], [7.18, 9.64, 12.09], [12.89, 8.87, 6.56], [12.09, 12.46, 8.56], [9.28, 9.44, 8.76], [0.7, 2.84, 1.56], [10.63, 13.1, 4.42], [4.12, 11.27, 14.07], [2.74, 11.93, 10.01], [7.76, 12.0, 6.51], [12.64, 9.26, 10.91], [13.84, 6.19, 13.85], [0.72, 14.28, 4.02], [1.04, 5.04, 7.13], [10.76, 6.35, 2.21], [13.65, 10.24, 2.74], [10.85, 3.53, 14.05], [8.06, 5.16, 4.71], [4.6, 6.72, 5.24], [7.37, 1.71, 3.04], [0.3, 6.09, 3.61], [2.07, 3.81, 12.67], [8.11, 4.79, 8.75], [7.43, 7.56, 1.33], [1.46, 7.79, 10.02], [11.72, 2.5, 3.55], [4.71, 0.46, 11.61], [2.78, 1.01, 7.56], [0.69, 9.83, 13.38], [1.52, 13.72, 13.94], [5.3, 8.9, 8.79], [3.68, 7.01, 13.1], [2.51, 10.1, 6.25], [13.01, 4.38, 10.51], [6.6, 4.3, 12.86], [13.3, 1.51, 7.48], [4.61, 0.41, 1.06], [11.13, 9.97, 14.03], [10.92, 0.78, 10.82], [11.93, 13.88, 0.14], [8.07, 1.05, 13.7], [3.31, 8.92, 2.53], [0.11, 14.5, 10.77], [7.69, 12.81, 10.24], [4.56, 13.5, 4.61], [4.61, 4.51, 1.86], [9.84, 6.23, 11.64], [9.1, 0.99, 7.24], [7.55, 11.82, 1.79], [9.37, 9.1, 4.4]]}}, "density": {"method": "The volume that VASP's r²SCAN+rVV10 gave after the learned potential's quench.", "known_error": "It was about 4% under the measured density in 32 chalcogenide glasses and films.", "g_per_cm3": 5.72}, "thermal_conductivity": {"method": "Calculated by the harmonic theory of Allen and Feldman, in r²SCAN+rVV10 without spin, by our plane-wave PAW DFT code. That relaxed the cell's atoms again at its volume, to 0.003 eV/Å, and found its force constants by perturbation theory, at 300 eV and Γ. They were interpolated to 4×4×4 wavevectors. The long-ranged forces of the Born charges are left out in this cell, where the filled and empty levels at that k-point, which may be a defect's, lie within 0.5 eV, and the levels there are smeared by 0.05 eV. A mode's diffusivity sums its couplings to the others by the heat flux, and we gave that sum's delta function a Gaussian's standard deviation of 0.33 meV, which is four spacings of the lower half of the modes. The modes have Bose–Einstein statistics, and the structure is frozen at every temperature. Anharmonicity, the long free paths of sound waves, any electrons' heat and a film's interfaces are left out.", "known_error": "It usually reads low, and it failed its check on changes. For about 35 chalcogenide glasses and films at room temperature, it gave a median of about 0.75 of the measured value, and 0.6 to 1.15 for eight in ten. Most bulk selenides read about 0.7, as did Ge₂Sb₂Te₅, the best-measured film, while one laboratory's films and two Te-rich glasses mostly read high. It followed the changes among bulk Ge–Ga–Se glasses, but among like tellurides it did worse than assuming none. Other temperatures are unchecked, and many such glasses soften or crystallise below 600 K.", "at_300_k_w_per_m_k": 0.165, "along_x_y_and_z_at_300_k_w_per_m_k": [0.166, 0.164, 0.165], "by_temperature_w_per_m_k": {"100 K": 0.153, "150 K": 0.16, "200 K": 0.163, "250 K": 0.164, "300 K": 0.165, "400 K": 0.166, "500 K": 0.166, "600 K": 0.166}}, "notes_on_the_results": {"remarks": ["1 of the 6 melts showed Bragg peaks at first, and ended amorphous only when cooled again, faster."]}, "run_times": ["r²SCAN+rVV10 relaxation, perturbation theory and Allen–Feldman sums in our DFT code (100 atoms): 997 s on 16 vCPUs (AMD EPYC)."]}